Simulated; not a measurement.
{"material": "VP on 4H-SiC(0001)", "family": "contacts to silicon carbide", "design": {"semiconductor": "4H-SiC", "face": "(0001)", "contact": "VP"}, "name": "VP on 4H-SiC(0001)", "semiconductor": "4H-SiC", "semiconductor_face": "(0001)", "contact": "VP", "contact_structure": "relaxed from COD 1539250", "contact_space_group": "P6_3/mmc", "spin": "none, so any magnetic order is left out", "terminating_element": null, "segregated_element": null, "method": "Periodic cells of alternating semiconductor and contact, each with two interfaces and its own orientation of the contact, which takes the strain. The learned potential PET-MAD chose each cell's endings and arrangement. Our DFT code then relaxed all but the semiconductor's middle in r²SCAN (PAW, 480 eV). A barrier joins r²SCAN's Fermi level to the bulk's HSE06 band edges through the electrostatic potential in that middle, with spin–orbit coupling in the valence edge. It is the named face's, and the interface energy is the mean of that face's and the opposite one's. The interface energy is against the bulk semiconductor and the strained contact, whose strain energy is the learned potential's, at the chemical potentials given, and against the pure element for any added atoms. A relaxation has settled once its forces are under 0.12 eV/Å and the next step promises under 0.03 eV, or once they are under 0.35 eV/Å and two steps have gained under 0.03 eV.", "check_against_measurements": {"summary": "This method failed its comparison with measurements on such contacts. Against 8 published barriers of cleanly laid or reacted contacts on bare 6H-SiC, it was 0.39 eV off (root mean square), and 0.18 eV too high on average. Seven more, on oxygen-covered 3C-SiC, were 0.71 eV too low. Over all 15, the difference between two contacts was 0.51 eV off, which is worse than the 0.41 eV of predicting none, and had the right sign in only 12 of 23 pairs that differ by 0.2 eV or more. Most compounds, and interface energies, are unchecked. The calculated gaps are 0.11 to 0.14 eV under the measured ones in Hara's thesis (Kyoto University). So these values are this method's, and aren't known to be a real contact's.", "properties": {}}, "notes": ["with one cell, the barrier is that of the arrangement found, and another search could give a different one", "on this polar face the barrier is rough, as the potential's slope in the semiconductor's middle is followed in a straight line to the face", "every interface is clean and at 0 K; the search lets the outer 3 to 4 Å of each crystal mix, which for a reactive metal can take up most or all of the contact, as that may be only 11 Å thick", "the search is short and can miss the lowest arrangement, and the barriers have no image lowering or band bending", "the k-mesh is shifted to leave out the zone's centre, so states at a band's very edge aren't sampled; a negative barrier means that the Fermi level lies in the band, and its size is rough", "VASP supplied the band edges' small steps from the k-mesh to the true extrema, and the spin–orbit shift", "the search could add or remove outer atoms, so the element that meets the contact needn't be the one that usually ends this face"], "electron_barrier_eV": 0.49, "hole_barrier_eV": 2.65, "hse06_band_gap_eV": 3.14, "interface_energy_J_per_m2": 1.27, "values_are": "means over the cells", "cells_without_a_result": 0, "barrier_standard_error_eV": 0.27, "barrier_standard_error_is": "from the 0.27 eV by which such a contact's cells usually scatter", "chemical_potentials_against_the_elements_eV": {"Si": -0.36, "C": -0.36, "V": -0.89, "P": -0.89}, "cells": [{"contact_face": "(0001)", "contact_strains_percent": [-2.3, -2.3], "area_angstrom2": 24.6, "formula": "C24P12Si27V12", "electron_barrier_eV": 0.49, "hole_barrier_eV": 2.65, "interface_energy_J_per_m2": 1.27, "rough_electron_barrier_at_the_opposite_face_eV": 1.04, "k_mesh": [6, 6, 1], "largest_force_eV_per_angstrom": 0.058, "relaxation_settled": true, "thickest_mixed_layer_angstrom": 0.0, "contact_atoms": 24, "contact_atoms_over_3.6_angstrom_from_the_semiconductors": 18, "structure_from_the_learned_potential": {"lattice_angstrom": [[0.0, 5.327, 0.0], [-4.614, -2.664, 0.0], [-1.533, -2.658, 35.026]], "species": ["V", "V", "V", "P", "P", "P", "V", "V", "V", "Si", "Si", "Si", "C", "C", "C", "Si", "Si", "Si", "C", "C", "C", "Si", "Si", "Si", "C", "C", "C", "Si", "Si", "Si", "C", "C", "C", "Si", "Si", "Si", "C", "C", "C", "Si", "Si", "Si", "C", "C", "C", "Si", "Si", "Si", "C", "C", "C", "Si", "Si", "Si", "C", "C", "C", "Si", "Si", "Si", "P", "P", "P", "V", "V", "V", "P", "P", "P", "V", "V", "V", "P", "P", "P"], "cartesian_positions_angstrom": [[-4.615, -2.666, -14.586], [-1.539, 2.662, -14.586], [-3.077, -0.002, -14.586], [-1.539, 0.886, -12.984], [-3.077, -1.778, -12.984], [-4.615, 0.886, -12.984], [-4.614, 2.661, -11.459], [-1.539, 2.661, -11.459], [-3.076, -0.002, -11.459], [-1.537, 4.438, -9.738], [-4.612, -0.89, -9.738], [-3.075, 1.774, -9.738], [-1.539, 4.436, -7.871], [-4.615, -0.891, -7.871], [-3.077, 1.773, -7.871], [-1.539, 0.885, -7.241], [-4.614, 0.885, -7.241], [-3.077, 3.549, -7.241], [-1.537, 0.886, -5.355], [-3.076, -1.776, -5.355], [-4.612, 0.888, -5.355], [-4.614, -0.888, -4.72], [-1.537, 4.438, -4.72], [-3.074, 1.775, -4.72], [-4.614, -0.888, -2.836], [-1.538, 4.44, -2.836], [-3.076, 1.776, -2.836], [-3.076, 0.0, -2.205], [0.0, 0.0, -2.205], [-1.538, 2.664, -2.205], [-3.076, 0.0, -0.312], [0.0, 0.0, -0.312], [-1.538, 2.664, -0.312], [-4.614, -0.888, 0.312], [-1.538, 4.44, 0.312], [-3.076, 1.776, 0.312], [-4.614, -0.888, 2.199], [-1.538, 4.44, 2.199], [-3.076, 1.776, 2.199], [-1.538, 0.888, 2.83], [-3.076, -1.776, 2.83], [-4.614, 0.888, 2.83], [-1.537, 0.89, 4.732], [-3.076, -1.774, 4.732], [-4.614, 0.89, 4.732], [-4.614, -0.886, 5.345], [-1.538, 4.442, 5.345], [-3.076, 1.778, 5.344], [-3.075, 1.778, 7.247], [-4.612, -0.886, 7.248], [-1.536, 4.44, 7.249], [-1.537, 2.665, 7.861], [-3.074, 0.002, 7.86], [-4.613, 2.666, 7.86], [-1.537, 2.666, 9.78], [-3.075, 0.002, 9.779], [-4.613, 2.665, 9.779], [-3.074, 1.778, 10.383], [-4.612, -0.886, 10.383], [-1.537, 4.442, 10.383], [-3.071, 1.777, 12.643], [-1.533, 4.441, 12.643], [-4.609, -0.886, 12.643], [-4.609, 2.667, 14.167], [-3.071, 0.003, 14.167], [-1.534, 2.667, 14.167], [-4.61, 0.891, 15.748], [-3.072, 3.555, 15.748], [-1.534, 0.891, 15.748], [-1.534, 2.667, 17.301], [-3.072, 0.004, 17.301], [-4.61, 2.667, 17.301], [-4.61, -0.884, 18.883], [-1.534, 4.443, 18.883], [-3.072, 1.78, 18.883]]}, "structure_relaxed_in_r2scan": {"lattice_angstrom": [[0.0, 5.327, 0.0], [-4.614, -2.664, 0.0], [-1.535, -2.662, 35.086]], "species": ["V", "V", "V", "P", "P", "P", "V", "V", "V", "Si", "Si", "Si", "C", "C", "C", "Si", "Si", "Si", "C", "C", "C", "Si", "Si", "Si", "C", "C", "C", "Si", "Si", "Si", "C", "C", "C", "Si", "Si", "Si", "C", "C", "C", "Si", "Si", "Si", "C", "C", "C", "Si", "Si", "Si", "C", "C", "C", "Si", "Si", "Si", "C", "C", "C", "Si", "Si", "Si", "P", "P", "P", "V", "V", "V", "P", "P", "P", "V", "V", "V", "P", "P", "P"], "cartesian_positions_angstrom": [[-4.616, -2.664, -14.633], [-1.54, 2.663, -14.633], [-3.078, -0.001, -14.633], [-1.54, 0.887, -13.011], [-3.078, -1.776, -13.011], [-4.616, 0.887, -13.011], [-4.615, 2.663, -11.481], [-1.539, 2.663, -11.481], [-3.077, -0.001, -11.481], [-1.538, 4.439, -9.752], [-4.614, -0.889, -9.752], [-3.076, 1.775, -9.752], [-1.538, 4.439, -7.868], [-4.614, -0.889, -7.868], [-3.076, 1.775, -7.868], [-1.538, 0.887, -7.244], [-4.614, 0.887, -7.244], [-3.076, 3.551, -7.244], [-1.538, 0.888, -5.348], [-3.076, -1.776, -5.348], [-4.614, 0.887, -5.348], [-4.614, -0.888, -4.725], [-1.538, 4.439, -4.725], [-3.076, 1.775, -4.725], [-4.614, -0.888, -2.836], [-1.538, 4.44, -2.836], [-3.076, 1.776, -2.836], [-3.076, 0.0, -2.205], [0.0, 0.0, -2.205], [-1.538, 2.664, -2.205], [-3.076, 0.0, -0.312], [0.0, 0.0, -0.312], [-1.538, 2.664, -0.312], [-4.614, -0.888, 0.312], [-1.538, 4.44, 0.312], [-3.076, 1.776, 0.312], [-4.614, -0.888, 2.199], [-1.538, 4.44, 2.199], [-3.076, 1.776, 2.199], [-1.538, 0.888, 2.83], [-3.076, -1.776, 2.83], [-4.614, 0.888, 2.83], [-1.538, 0.888, 4.728], [-3.076, -1.775, 4.728], [-4.614, 0.889, 4.728], [-4.614, -0.887, 5.348], [-1.538, 4.44, 5.348], [-3.076, 1.776, 5.348], [-3.075, 1.776, 7.242], [-4.613, -0.888, 7.241], [-1.537, 4.439, 7.241], [-1.537, 2.664, 7.869], [-3.075, 0.0, 7.869], [-4.613, 2.664, 7.869], [-1.538, 2.665, 9.77], [-3.075, 0.001, 9.77], [-4.613, 2.665, 9.77], [-3.075, 1.777, 10.39], [-4.613, -0.887, 10.39], [-1.538, 4.44, 10.39], [-3.076, 1.778, 12.644], [-1.538, 4.441, 12.644], [-4.614, -0.886, 12.644], [-4.614, 2.666, 14.138], [-3.076, 0.002, 14.138], [-1.538, 2.666, 14.138], [-4.613, 0.89, 15.759], [-3.076, 3.553, 15.759], [-1.538, 0.89, 15.759], [-1.539, 2.666, 17.291], [-3.077, 0.002, 17.291], [-4.615, 2.666, 17.291], [-4.614, -0.886, 18.901], [-1.538, 4.441, 18.901], [-3.076, 1.778, 18.901]]}}], "notes_on_the_results": {"notes": ["the chemical potentials given are in the middle of the range that the two crystals allow; the search could add or remove atoms at those, as if from a reservoir, and the interface energy includes what that gained; had the two crystals been their only source, with pure elements left over, the same cells would give about 1.6 J/m², or less if those elements reacted in turn"]}, "run_times": ["structure search with the learned potential PET-MAD, 2 runs (75 to 203 atoms): 450 to 958 s each on 16 vCPUs (AMD EPYC).", "r²SCAN relaxation in our DFT code (75 atoms): 75 s on 16 vCPUs (AMD EPYC).", "r²SCAN single point in our DFT code (75 atoms): 110 s on 16 vCPUs (AMD EPYC)."]}